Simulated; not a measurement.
{"series": "Ti (in place of Al) paired with another guest in RuAl", "what_changes": "the other guest", "about": "These values are gathered from the members' own records, and the series may have further members that aren't given here. A pair of members is compared in the methods that have both. The methods disagree on it if two put it in opposite orders, each by more than any stated margin, and it's otherwise too close to tell if one is within that margin. Signs are counted likewise. A percentage is null where the mean size is within the margin. Agreement between methods doesn't show that they're right.", "quantities": [{"quantity": "the greatest binding energy among the forms calculated, positive where the two attract, in eV", "methods_and_checks": ["Plane-wave PAW DFT in VASP 6.6.1, at 0 K and with no zero-point energy, in one periodic supercell of the ideal crystal. The learned potential PET-MAD proposed starts, and r²SCAN relaxed them. PBEsol and RPBE are single points on those structures, scaled to each one's own volume, and might themselves prefer others. All three share r²SCAN's corrections for a denser k-mesh and for elastic images. Against five measured pairs of substitutional metals in Cu and Ag, r²SCAN's mean error is 0.03 eV (29%), and it missed our mark on their differences, so close members may be out of order. It binds six measured pairs with interstitial guests in Nb and Ta 8 to 80% too weakly, which met our mark for two interstitials, and missed it for an interstitial with a substitutional guest. Compounds haven't been checked. In three tests in Al and Cu, a larger cell moved r²SCAN's values by 0.001 to 0.08 eV (2 to 60%)."], "members": [{"member": "C (between the sites)", "note": "r²SCAN's are 3.39 Å apart.", "r²SCAN": -0.007, "PBEsol": 0.083, "RPBE": 0.045}, {"member": "H (between the sites)", "note": "r²SCAN's are 1.90 Å apart.", "r²SCAN": 0.149, "PBEsol": 0.145, "RPBE": 0.143}, {"member": "N (between the sites)", "note": "r²SCAN's are 1.88 Å apart.", "r²SCAN": 0.36, "PBEsol": 0.447, "RPBE": 0.398}, {"member": "O (between the sites)", "note": "r²SCAN's are 1.92 Å apart.", "r²SCAN": 0.243, "PBEsol": 0.323, "RPBE": 0.27}, {"member": "Ti (in place of Al)", "note": "r²SCAN's are 4.24 Å apart.", "r²SCAN": -0.033, "PBEsol": -0.031, "RPBE": -0.03}], "agreement": {"margin": 0.02, "all methods": {"on_each_member's_sign": {"agree": 4, "disagree": 0, "too_close_to_tell": 1}, "on_each_pair's_order": {"agree": 10, "disagree": 0}}, "PBEsol against r²SCAN": {"on_each_member's_sign": {"agree": 4, "disagree": 0, "too_close_to_tell": 1}, "on_each_pair's_order": {"agree": 10, "disagree": 0}, "mean_difference": 0.051, "mean_absolute_difference_as_percent_of_the_mean_size": 33.2, "mean_absolute_difference_in_changes_between_members_as_percent_of_their_mean_size": 26.4}, "RPBE against r²SCAN": {"on_each_member's_sign": {"agree": 4, "disagree": 0, "too_close_to_tell": 1}, "on_each_pair's_order": {"agree": 10, "disagree": 0}, "mean_difference": 0.0228, "mean_absolute_difference_as_percent_of_the_mean_size": 15.9, "mean_absolute_difference_in_changes_between_members_as_percent_of_their_mean_size": 14.6}}}, {"quantity": "the binding energy of the closest form calculated (r²SCAN's lowest of any within 0.15 Å of the least distance), positive where the two attract, in eV", "methods_and_checks": ["Plane-wave PAW DFT in VASP 6.6.1, at 0 K and with no zero-point energy, in one periodic supercell of the ideal crystal. The learned potential PET-MAD proposed starts, and r²SCAN relaxed them. PBEsol and RPBE are single points on those structures, scaled to each one's own volume, and might themselves prefer others. All three share r²SCAN's corrections for a denser k-mesh and for elastic images. Against five measured pairs of substitutional metals in Cu and Ag, r²SCAN's mean error is 0.03 eV (29%), and it missed our mark on their differences, so close members may be out of order. It binds six measured pairs with interstitial guests in Nb and Ta 8 to 80% too weakly, which met our mark for two interstitials, and missed it for an interstitial with a substitutional guest. Compounds haven't been checked. In three tests in Al and Cu, a larger cell moved r²SCAN's values by 0.001 to 0.08 eV (2 to 60%)."], "members": [{"member": "C (between the sites)", "note": "r²SCAN's are 1.98 Å apart.", "r²SCAN": -0.033, "PBEsol": 0.083, "RPBE": 0.045}, {"member": "H (between the sites)", "note": "r²SCAN's are 1.90 Å apart.", "r²SCAN": 0.149, "PBEsol": 0.145, "RPBE": 0.143}, {"member": "N (between the sites)", "note": "r²SCAN's are 1.88 Å apart.", "r²SCAN": 0.36, "PBEsol": 0.447, "RPBE": 0.398}, {"member": "O (between the sites)", "note": "r²SCAN's are 1.92 Å apart.", "r²SCAN": 0.243, "PBEsol": 0.323, "RPBE": 0.27}, {"member": "Ti (in place of Al)", "note": "r²SCAN's are 3.06 Å apart.", "r²SCAN": -0.102, "PBEsol": -0.089, "RPBE": -0.091}], "agreement": {"margin": 0.02, "all methods": {"on_each_member's_sign": {"agree": 4, "disagree": 1}, "on_each_pair's_order": {"agree": 10, "disagree": 0}}, "PBEsol against r²SCAN": {"on_each_member's_sign": {"agree": 4, "disagree": 1}, "on_each_pair's_order": {"agree": 10, "disagree": 0}, "mean_difference": 0.0584, "mean_absolute_difference_as_percent_of_the_mean_size": 33.8, "mean_absolute_difference_in_changes_between_members_as_percent_of_their_mean_size": 26.2}, "RPBE against r²SCAN": {"on_each_member's_sign": {"agree": 4, "disagree": 1}, "on_each_pair's_order": {"agree": 10, "disagree": 0}, "mean_difference": 0.0296, "mean_absolute_difference_as_percent_of_the_mean_size": 18.0, "mean_absolute_difference_in_changes_between_members_as_percent_of_their_mean_size": 16.3}}}]}